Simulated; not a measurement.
{"formula": "MgRh4Ir", "space_group": "C2/m", "property": "relaxed structure and formation energy", "method": {"name": "r²SCAN", "program": "dft", "known_error": "On alloys and other crystals with few anions or none in our tests, it missed measured formation enthalpies by 0.05 eV per atom and volumes by 1.5% on average. Its competing phases and elements may have used any of our builds. Put on one zero, their energies agreed within 0.13 meV per atom in nine of ten, but about one magnetic run in fifty ended in another state."}, "notes": ["A learned potential took the relaxation's first steps, and DFT finished it. No distortion of lower symmetry was looked for, except any that an order of spins or orbitals brings, so the crystal may be unstable against one.", "The values with spin–orbit coupling rest on a further run, with no atom moved. All the others leave it out.", "The hull is built from a list of measured and predicted phases of these elements, in the same method. Most of those were relaxed by a learned potential and then loosely by DFT, which in a few left the potential's cell as it was.", "In our tests the cohesive energies of 22 transition metals missed by 0.4 eV per atom on average, and a compound carries its elements' errors in proportion.", "The states at the Fermi level are averaged over about 0.1 eV.", "A label such as Rh1 counts that element's sites, in the structure's order.", "The formation energy is relative to hcp Mg, fcc Rh and fcc Ir.", "Our list of phases has no other structure of this formula, so none was compared."], "structure": {"cell": {"a": 8.98, "b": 2.717, "c": 7.693, "beta": 115.23}, "sites": [["Mg", "2a", 0, 0, 0], ["Rh", "4i", 0.3317, 0, 0.1717], ["Rh", "4i", 0.3366, 0, 0.6643], ["Ir", "2c", 0, 0, 0.5]], "relaxed_in": "r²SCAN", "before_relaxation": {"source": "a calculated one from the Alexandria database", "space_group": "C2/m", "cell": {"a": 9.074, "b": 2.74, "c": 7.773, "beta": 115.24}, "sites": [["Mg", "2a", 0, 0, 0], ["Rh", "4i", 0.332, 0, 0.1712], ["Rh", "4i", 0.3363, 0, 0.6643], ["Ir", "2c", 0, 0, 0.5]]}}, "values": {"formation_energy_eV_per_atom": -0.111, "energy_above_hull_meV_per_atom": 99, "cohesive_energy_eV_per_atom": 5.21, "band_gap_eV": 0.0, "states_at_fermi_level_per_eV_per_atom": 1.33, "unenhanced_sommerfeld_coefficient_mJ_per_K2_per_mol_of_atoms": 3.13, "density_g_per_cm3": 12.28, "volume_Å3_per_atom": 14.15, "magnetic_order": "none", "formation_energy_with_spin_orbit_eV_per_atom": -0.117, "band_gap_with_spin_orbit_eV": 0.0, "states_at_fermi_level_with_spin_orbit_per_eV_per_atom": 1.29, "dimensions_of_bonding": 3, "is_polar": false, "nearest_neighbours_Å": {"Rh–Ir": 2.68, "Mg–Rh": 2.69}, "neighbours": {"Mg": "10 Rh (2 at 2.69, 4 at 2.73 and 4 at 2.75 Å) and 2 Mg at 2.72 Å [cuboctahedron]", "Rh1": "2 Ir at 2.69 Å, 7 Rh at 2.69 to 2.77 Å and 3 Mg (1 at 2.69 and 2 at 2.75 Å) [cuboctahedron]", "Rh2": "3 Ir (2 at 2.68 and 1 at 2.73 Å), 7 Rh at 2.69 to 2.72 Å and 2 Mg at 2.73 Å [cuboctahedron]", "Ir": "10 Rh (4 at 2.68, 4 at 2.69 and 2 at 2.73 Å) and 2 Ir at 2.72 Å [cuboctahedron]"}, "shortest_distances_of_other_pairs_Å": {"Mg–Ir": 3.85}, "lowest_mixture_of_other_formulas": [{"formula": "MgRh6Ir", "space_group": "Fm-3m", "share_of_atoms": 0.8, "formation_energy_eV_per_atom": -0.177, "structure_is_by_analogy": true}, {"formula": "MgRhIr2", "space_group": "Imm2", "share_of_atoms": 0.133, "formation_energy_eV_per_atom": -0.285, "structure_is_from": "OQMD"}, {"formula": "MgRh", "space_group": "Pm-3m", "share_of_atoms": 0.067, "formation_energy_eV_per_atom": -0.467, "structure_is_from": "the Materials Project"}], "energy_above_that_mixture_meV_per_atom": 99}, "notes_on_the_results": {"notes": ["No lower state came from starting with parallel or opposed spins."]}, "run_times": {"relaxation_and_ground_state": ["The learned potential PET-MAD, first guess at the structure, which DFT may not use (6 atoms): 16 s on 4 vCPUs (AMD EPYC).", "r²SCAN single point, 14 runs (6 atoms): from 11 s (432 k-points, light settings) to 71 s (432 k-points, spin-polarised, light settings) on 4 vCPUs (Intel Xeon), summing to 7.6 min.", "r²SCAN single point, 3 runs (12 atoms, spin-polarised, light settings): from 22 s (256 k-points) to 36 s (216 k-points) on 16 vCPUs (Intel Xeon), summing to 85 s.", "r²SCAN relaxation, 2 runs (6 atoms): 10 s (972 k-points, 4 steps) and 12 s (540 k-points, 6 steps) on 16 vCPUs (Intel Xeon).", "r²SCAN single point with band energies (6 atoms, 576 k-points, bands at 614 k-points): 17 s on 16 vCPUs (Intel Xeon).", "r²SCAN single point with density of states (6 atoms, 288 k-points, 2,304-point k-mesh for the density of states): 13 s on 16 vCPUs (Intel Xeon).", "r²SCAN+SOC single point with density of states (6 atoms, 288 k-points, 2,304-point k-mesh for the density of states): 38 s on 16 vCPUs (Intel Xeon).", "Together these used 78 vCPU-minutes."]}}